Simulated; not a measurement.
{"formula": "C5H5AgClN3O3", "space_group": "P2_12_12", "property": "point defect", "of": {"defect": "F on O's site", "site": ["O", "4c", 0.1268, 0.3969, 0.5315]}, "method": {"name": "DD-RSH-CAM supercell at one k-point, with the atoms held where r²SCAN+rVV10 left them after a search in PBEsol, and corrected for its size", "program": "VASP 6.6.1, with our DFT code for the band gap and the permittivities, and pydefect 0.10.1 for the correction", "known_error": "Seventeen donors' levels were 0.19 eV from measured ones on average, but the six deeper than 0.1 eV were 0.4 off and the worst 1.7."}, "notes": ["Charges from +3 to −1 were calculated, in a supercell of 144 atoms whose images lie 11.2 Å apart. There, at one mean-value k-point, away from Γ, VASP relaxed 17 defect structures with PBEsol, and then, with r²SCAN+rVV10, the best at each charge that the defect held. A relaxation stops, often at its first step in the second functional, once it is predicted to gain under 4 meV more in the first or 8 meV in the second, and that gain is counted. One that runs out of steps may have up to 50 meV left. The size correction (after Kumagai and Oba) uses a static permittivity taken as 4.1 to 4.6 by axis. In our DFT code's perturbation theory with r²SCAN a polar vibration is too near zero in frequency to fix the permittivity, and that vibration is taken as real and very soft. Of three sites it is on the one that is lowest at a charge of +1, by 0.04 and 0.21 eV in PBEsol. Its other charges were started only there, and on another site its levels may differ.", "Only the nearest neighbours are listed, so longer bonds may be left out.", "The remaining notes are on the crystal's structure and ground state.", "r²SCAN+rVV10 puts Cu's and Ag's filled d levels too high, so such a compound's gap is typically 0.6 to 1.1 eV too narrow, and can close."], "caution": "Some of these results are doubtful; see the notes after them.", "values": {"host_band_gap_eV": 5.55, "stable_charges": [1, 0, -1], "transition_levels": [{"charges": "+1/0", "above_valence_band_eV": 1.29, "below_conduction_band_eV": 4.26}, {"charges": "0/-1", "above_valence_band_eV": 1.92, "below_conduction_band_eV": 3.63}]}, "structure": {"cell": {"a": 7.677, "b": 13.062, "c": 8.171}, "sites": [["Ag", "4c", 0.1007, 0.2337, 0.2965], ["C", "4c", 0.085, 0.6528, 0.009], ["C", "4c", 0.1618, 0.5817, 0.2548], ["C", "4c", 0.1869, 0.5847, 0.9178], ["C", "4c", 0.2238, 0.0101, 0.9927], ["C", "4c", 0.2357, 0.0094, 0.8235], ["O", "4c", 0.1268, 0.3969, 0.5315], ["O", "4c", 0.1245, 0.9058, 0.3423], ["O", "4c", 0.1791, 0.7773, 0.5021], ["N", "4c", 0.0718, 0.6521, 0.1702], ["N", "4c", 0.2061, 0.5954, 0.7494], ["N", "4c", 0.2272, 0.86, 0.4376], ["H", "4c", 0.0949, 0.6162, 0.6902], ["H", "4c", 0.1461, 0.5834, 0.3861], ["H", "4c", 0.1465, 0.9537, 0.0575], ["H", "4c", 0.1678, 0.9517, 0.7526], ["H", "4c", 0.2599, 0.5314, 0.698], ["Cl", "4c", 0.0298, 0.2536, 0.9042]], "relaxed_in": "r²SCAN+rVV10", "starting_structure": "a measured one from the Crystallography Open Database"}, "ground_state": {"method": "r²SCAN+rVV10", "program": "our DFT code", "energy_above_hull_meV_per_atom": 459, "magnetic_order": "none"}, "notes_on_the_results": {"notes": ["VASP then ran DD-RSH-CAM on three of the defect's structures and on the perfect cell, with the atoms held. Those are the states that were stable in r²SCAN or might become so, and the hybrid hasn't tested any other charge. The valence-band top is the perfect cell's highest level, moved by r²SCAN's step from its k-point to the true top, and the gap of 5.5 eV is DD-RSH-CAM's by our DFT code. DD-RSH-CAM's share of exact exchange falls from 100% at short range to 35% at long range, which is the inverse of the crystal's electronic permittivity, and is half way between at 0.4 Å.", "As the Fermi level rises through the gap, the defect's charge goes from +1 to 0, then −1. (+1/0) lies 1.29 eV above the valence-band top and 4.26 eV below the conduction-band bottom. (0/−1) lies 1.92 eV above the valence-band top and 3.63 eV below the conduction-band bottom.", "Counting from the valence-band top, the study from r²SCAN+rVV10's energies, in HSE06's gap of 3.7 eV, has (+1/0) at 0.24 eV; (0/−1) at 1.23 eV. That puts (+1/0) 3.48 eV and (0/−1) 2.49 eV below HSE06's conduction-band bottom.", "At a charge of +1, it has 1 N at 1.53 Å, where O had 1 N at 1.25 Å, and lies 0.4 Å off the site, and 2 O atoms have moved 0.7 to 0.8 Å off their sites. At a charge of 0, with one unpaired electron and 84% of the atoms' spin on one N and two O, it has 2 H at 1.60 Å, where O had 1 N at 1.25 Å (of which 1 N is now 2.25 Å away), and lies 0.6 Å off the site, and one O atom has moved 0.9 Å away from the defect's site. At a charge of −1, it has 1 H at 1.20 Å, where O had 1 N at 1.25 Å (of which 1 N is now 2.77 Å away), and lies 1.1 Å off the site, and one N atom has moved 1.0 Å off its site.", "At a charge of 0, DD-RSH-CAM leaves a force of 4.1 eV/Å, net of any in the perfect cell, on an atom, so that state might gain up to some tenths of an eV by relaxing.", "In the study in r²SCAN, the last hole at a charge of +1 is bound hardly more deeply, if at all, than one that traps itself in the perfect crystal, which gains 0.68 eV with its self-interaction avoided. So it may belong or pass to the host, and that charge may not be stable. In our tests on nine oxides of Zn, Cd or main-group metals, DD-RSH-CAM's gap was always wider than the measured one, by 0.7 eV on average. So this gap may be too wide, and levels may lie nearer one edge or both than is given.", "The remaining notes are on the crystal's structure and ground state.", "Its volume ends 5% smaller than in the measured structure from which it began. The calculation leaves out thermal and zero-point expansion."]}, "run_times": {"this_property": ["Our DFT code, r²SCAN DFPT permittivity and Born charges with their ground state (72 atoms, 18 k-points, further k-points of its own for the field's response): 70 s on 16 vCPUs (Intel Xeon).", "Our DFT code, RPA@r²SCAN dielectric matrix at one q-point with its ground state (72 atoms, 1 k-point, 3,418 empty bands, 100 eV screening cutoff): 5.3 min on 16 vCPUs (Intel Xeon).", "Our DFT code, DD-RSH-CAM single point (72 atoms, 8 k-points): 4.8 min on 32 vCPUs (Intel Xeon).", "Our DFT code, DD-RSH-CAM's screened stand-in single point with band energies (72 atoms, 8 k-points, bands at 2 k-points): 6.4 min on 32 vCPUs (Intel Xeon).", "Our DFT code, r²SCAN single point, 2 runs (72 atoms): 15 s (18 k-points) and 33 s (75 k-points) on 16 vCPUs (AMD EPYC).", "Our DFT code, r²SCAN single point with band energies, 4 runs (72 atoms): from 19 s (18 k-points, bands at 7 k-points) to 28 s (18 k-points, bands at 20 k-points) on 16 vCPUs (AMD EPYC), summing to 1.7 min.", "Our DFT code, HSE06 single point with band energies (72 atoms, 8 k-points, bands at 3 k-points): 4.2 min on 32 vCPUs (AMD EPYC).", "Our DFT code, r²SCAN DFPT Γ-point phonons, permittivity and Born charges with their ground state (72 atoms, 18 k-points, further k-points of its own for the field's response): 9.2 min on 16 vCPUs (AMD EPYC).", "pydefect, finite-size charge corrections, 20 runs: 2 to 4 s each on 4 vCPUs, summing to 59 s.", "Its runs, timed or not, include those on the perfect crystal, and the semilocal search for the defect's structures."]}}